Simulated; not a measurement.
{"formula": "KSr3IrO6", "space_group": "R-3c", "property": "magnetic ordering temperature, exchange couplings and magnons", "method": {"name": "r²SCAN fit to collinear orders' energies, with a classical Monte Carlo", "program": "The DFT code and UppASD 6.0.2", "known_error": "On insulators in our tests, it came within a quarter of the measured ordering temperature for 8 of 17, and was mostly too high."}, "notes": ["The couplings are from the energies of collinear orders, with the relaxed crystal held. 10 runs were made, in cells of up to 44 atoms. The k-meshes have 27 to 54 points.", "The Curie–Weiss temperature is much rougher than an ordering temperature, and can have the wrong sign where couplings compete.", "With the same couplings, quantum spins S would have mean-field and Curie–Weiss temperatures (S + 1)/S times as large as these classical ones.", "The values leave out spin–orbit coupling.", "The remaining notes are on the crystal's structure and ground state.", "The ground state's two gaps alone don't show whether spin–orbit coupling has inverted the bands.", "The magnetic orders were compared without spin–orbit coupling, which is strong on Ir, and can change which is lowest.", "r²SCAN can choose the wrong magnetic order, or give one to a crystal that really has none."], "caution": "Some of these results are doubtful; see the notes after them.", "values": {"neel_temperature_K": null}, "structure": {"cell": {"a": 9.627, "c": 12.212}, "sites": [["K", "6a", 0, 0, 0.25], ["Sr", "18e", 0.3598, 0, 0.25], ["Ir", "6b", 0, 0, 0], ["O", "36f", 0.0277, 0.1857, 0.4096]], "relaxed_in": "r²SCAN", "starting_structure": "a calculated one from the Open Quantum Materials Database"}, "ground_state": {"method": "r²SCAN", "program": "dft", "energy_above_hull_meV_per_atom": 0, "magnetic_order": "antiferromagnetic"}, "notes_on_the_results": {"notes": ["The fit is too poor for any of the figures below to be given as a value. Such a misfit comes from couplings of more than two spins, from orbitals that are filled differently in different orders, or from longer couplings than could be fitted.", "They are fitted to E = −Σ J e·e over pairs of unit vectors, so a positive J favours parallel spins. There are 3 couplings, out to 6.9 Å, which take in those of longer bonds. Of the couplings, 2 are too small to tell from none, and taken as none. The fit misses the energies by 1.1 meV per spin, where those energies span 12 meV per spin. The spins are Ir 2.0 μB, by the orders' net moments.", "The chief couplings in meV, each with the first atom's number of such neighbours and how their spins lie: Ir–Ir −1.67 (6 at 5.92 Å, opposed).", "All of one atom's couplings add up to: Ir +10.0 meV. In such a sum each counts as positive where it favours this order. In the model, parallel spins lie 10 meV per spin above this order, with the structure held.", "In the model this order is stable against every small turn, so no spiral, canting or other order lies lower.", "In a classical Monte Carlo (UppASD) it orders at 28 K, against 39 K in mean field. The Curie–Weiss temperature is −39 K for these classical spins.", "Magnons, by UppASD's linear spin-wave theory without anisotropy: their band is 10 meV wide, and long waves travel at 6.0 km/s in the fastest direction and 3.1 in the slowest.", "The remaining notes are on the crystal's structure and ground state.", "Without a U, the gap in r²SCAN of a compound with moments on an open d shell can be several times too narrow.", "By the formula's charges, its Ir has four 5d electrons, and in an octahedron spin–orbit coupling usually leaves such an ion with no moment (J = 0). So the real crystal may well have no moments on Ir, and no order of them. In our tests K₂OsBr₆ and Ba₂YIrO₆ kept their moments even with the coupling, though both are really non-magnetic (Warzanowski et al., doi:10.1103/PhysRevB.108.125120, 2023; and Hammerath et al., arXiv:1707.06027, 2017)."]}, "run_times": {"this_property": ["r²SCAN single point, 9 runs (spin-polarised): from 13 s (22 atoms, 54 k-points) to 52 s (44 atoms, 30 k-points) on 16 vCPUs (Intel Xeon), summing to 4.1 min.", "r²SCAN single point (22 atoms, 54 k-points, spin-polarised): 33 s on 4 vCPUs (Intel Xeon).", "UppASD, classical Heisenberg Monte Carlo temperature scan with the model's ground state and spin waves (2 spins and 6 couplings per cell, supercells of some thousands of spins): 20 s on 16 vCPUs (Intel Xeon).", "Together these used 73 vCPU-minutes."]}}